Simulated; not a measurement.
{"formula": "AgGeSiP3", "space_group": "Cm", "property": "point defect", "of": {"defect": "Ag vacancy"}, "method": {"name": "r²SCAN supercell at one k-point, searched from several starting structures in PBEsol, corrected for its size, and set against HSE06's band edges", "program": "VASP 6.6.1, with our DFT code for the band edges and the permittivity, and pydefect 0.10.1 for the correction", "known_error": "This sort of defect wasn't checked systematically, but donors' levels deeper than 0.1 eV were 0.4 eV from measured ones on average, and anion vacancies' 0.6 eV; formation energies were 0.5 eV off for Schottky and Frenkel pairs, nearly all in halides, and a like calculation of neutral oxygen vacancies was 0.8 eV off; those tests had no host whose gap r²SCAN closes."}, "notes": ["Charges from +1 to −1 were calculated, in a supercell of 54 atoms whose images lie 11.3 Å apart. There, at one mean-value k-point, away from Γ, VASP relaxed eight defect structures with PBEsol, and then, with r²SCAN, the best at each charge that the defect held. A relaxation stops, often at its first step in the second functional, once it is predicted to gain under 4 meV more in the first or 8 meV in the second, and that gain is counted. One that runs out of steps may have up to 50 meV left. The size correction (after Kumagai and Oba) uses a static permittivity of 12.0 to 12.7 by axis, from our DFT code's perturbation theory with r²SCAN. That functional gives this crystal next to no gap, so the permittivity is a rough one, from a coarse k-mesh that avoids the points of high symmetry, and with the response to a field in HSE06."], "caution": "Some of these results are doubtful; see the notes after them.", "values": {"host_band_gap_eV": 0.31, "stable_charges": [0, -1], "transition_levels": [{"charges": "0/-1", "above_valence_band_eV": 0.04, "below_conduction_band_eV": 0.27, "kind": "shallow acceptor"}], "formation_energy_with_fermi_level_at_valence_band_top_eV": {"+1": 1.08, "0": 0.45, "-1": 0.49}, "formation_energy_with_fermi_level_in_mid_gap_eV": 0.34, "growth_for_these_energies": {"favours_the_defect": "most", "chemical_potentials_from_elements_at_0_K_eV": {"Ag": -0.06}, "in_equilibrium_with": ["the phases into which the crystal would decompose, in its place", "solid SiP₂ from the Materials Project", "solid Ag₃Ge₅P₆ from the Materials Project", "solid Ag₃GeP₇ (structure by analogy)", "solid AgSi₂P₃ from our own calculations"]}}, "structure": {"cell": {"a": 12.743, "b": 3.753, "c": 5.608, "beta": 115.89}, "sites": [["Ag", "2a", 0, 0, 0], ["Ge", "2a", 0.3336, 0, 0.3368], ["Si", "2a", 0.6635, 0, 0.665], ["P", "2a", 0.1735, 0, 0.9139], ["P", "2a", 0.5033, 0, 0.2928], ["P", "2a", 0.8218, 0, 0.5803]], "relaxed_in": "r²SCAN", "starting_structure": "a calculated one from the Open Quantum Materials Database"}, "ground_state": {"method": "r²SCAN", "program": "our DFT code", "energy_above_hull_meV_per_atom": 22, "magnetic_order": "none"}, "notes_on_the_results": {"notes": ["Aligned by the mean electrostatic potential, HSE06's valence-band top lies 0.24 eV below r²SCAN's, and its conduction-band bottom 0.15 eV above r²SCAN's, whose bands overlap by 0.08 eV with the supercell's settings. Since its bands meet or nearly do, r²SCAN's edges needn't be the same states as HSE06's, so whatever rests on them is rough. Unless it is said below, a deep level stays put while those edges move, so its depth changes by that edge's shift.", "The level (0/−1) is shallow: no deeper state of its hole was found by a search that began in PBEsol, and a hydrogen-like model with a calculated band mass of 0.51 free-electron masses binds it by roughly 0.045 eV. No positive state was found to be stable in the gap (though the crossing (+1/−1) lies only 0.29 eV inside the valence band).", "At a charge of −1, its 4 nearest P (at first 2.46 to 2.48 Å away) move about 0.15 Å inwards.", "At a charge of +1 it or the atoms near it can rearrange, but the best such structure that was found misses being stable by 0.63 eV where it comes nearest: its 4 nearest P (at first 2.46 to 2.48 Å away) move by up to 0.7 Å inwards, and two P have formed a bond of 2.38 Å.", "These energies put the crystal 22 meV per atom above its competing phases of other formulas, which is within the functional's error, so it is taken as level with them, which narrows the chemical potentials' range or fixes them.", "With so narrow a gap in r²SCAN the bands are far from parabolic, so the band mass is rough, and so is a shallow level's depth.", "The remaining notes are on the crystal's structure and ground state.", "The ground state's bands, in r²SCAN, touch or overlap only slightly, and that functional can close a real gap."]}, "run_times": {"this_property": ["Our DFT code, r²SCAN single point (6 atoms, 72 k-points): 7 s on 4 vCPUs (Intel Xeon Platinum 8375C).", "Our DFT code, HSE06 single point with band energies, 2 runs (6 atoms, 135 k-points): 49 s (bands at 5 k-points) and 71 s (bands at 4 k-points) on 16 vCPUs (AMD EPYC).", "Our DFT code, r²SCAN single point with band energies (6 atoms, 144 k-points, bands at 4 k-points): 8 s on 4 vCPUs (Intel Xeon 6975P-C).", "Our DFT code, r²SCAN DFPT permittivity and Born charges with their ground state (6 atoms, 72 k-points): 14 s on one H100 GPU.", "Our DFT code, HSE06 DFPT permittivity and Born charges with their ground state (6 atoms, 72 k-points): 8.4 min on 16 vCPUs (Intel Xeon 6975P-C).", "Our DFT code, r²SCAN DFPT Γ-point phonons with their ground state (6 atoms, 72 k-points): 19 min on 4 vCPUs (Intel Xeon Platinum 8259CL).", "pydefect, finite-size charge corrections, 9 runs: 2 to 3 s each on 4 vCPUs (AMD EPYC), summing to 24 s.", "Its runs, timed or not, include those on the perfect crystal, and any on an element, but not those behind its hull of competing phases."]}}